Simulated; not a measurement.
{"formula": "KMgP3O9", "space_group": "P-6c2", "property": "point defect", "of": {"defect": "C on O's site", "site": ["O", "12l", 0.0741, 0.4115, 0.12]}, "method": {"name": "HSE06 supercell at one k-point, with the atoms held where r²SCAN left them after a search in PBEsol, and corrected for its size", "program": "VASP 6.6.1, with our DFT code for the band gap and the permittivities, and pydefect 0.10.1 for the correction"}, "notes": ["Each charge's spin was chosen at a k-point that splits degenerate levels, and in PBEsol unless another came close there, so a higher one may be the true one. Only the nearest neighbours are listed, so longer bonds may be left out.", "The remaining notes are on the crystal's structure and ground state.", "A real form can lie above another if it is made at high pressure or temperature. DFT can also misrank two forms, as r²SCAN puts rutile above anatase, and hcp Co above bcc.", "The gap in r²SCAN is typically 20 to 30% too narrow, by our tests."], "caution": "Some of these results are doubtful; see the notes after them.", "structure": {"cell": {"a": 6.623, "c": 9.822}, "sites": [["K", "2a", 0, 0, 0], ["Mg", "2c", "1/3", "2/3", 0], ["P", "6k", 0.4416, 0.049, 0.25], ["O", "6k", 0.4275, 0.2839, 0.25], ["O", "12l", 0.0741, 0.4115, 0.12]], "relaxed_in": "r²SCAN", "starting_structure": "a measured one from the Crystallography Open Database"}, "values": {"host_band_gap_eV": 7.01, "stable_charges": [3, 2, 1, 0, -1, -2], "transition_levels": [{"charges": "+3/+2", "above_valence_band_eV": 0.97, "below_conduction_band_eV": 6.04}, {"charges": "+2/+1", "above_valence_band_eV": 1.24, "below_conduction_band_eV": 5.77}, {"charges": "+1/0", "above_valence_band_eV": 2.59, "below_conduction_band_eV": 4.42}, {"charges": "0/-1", "above_valence_band_eV": 3.27, "below_conduction_band_eV": 3.75}, {"charges": "-1/-2", "above_valence_band_eV": 3.95, "below_conduction_band_eV": 3.07}]}, "ground_state": {"method": "r²SCAN", "program": "our DFT code", "energy_above_hull_meV_per_atom": 6, "magnetic_order": "none"}, "notes_on_the_results": {"notes": ["Charges from +4 to −2 were calculated, in a supercell of 84 atoms whose images lie 9.8 Å apart. There, at one mean-value k-point, away from Γ, VASP relaxed 26 defect structures with PBEsol, and then, with r²SCAN, the best at each charge that the defect held. A relaxation stops, often at its first step in the second functional, once it is predicted to gain under 4 meV more in the first or 8 meV in the second, and that gain is counted. One that runs out of steps may have up to 50 meV left. The size correction (after Kumagai and Oba) uses a static permittivity of 4.9 to 5.3 by axis. Of two sites it is on the one that is lowest at a charge of −2, by 0.47 eV in PBEsol. Its other charges were started only there, and on another site its levels may differ.", "VASP then ran HSE06 on seven of the defect's structures and on the perfect cell, with the atoms held. Those are the states that were stable in r²SCAN or might become so, and the hybrid hasn't tested any other charge. The valence-band top is the perfect cell's highest level, moved by r²SCAN's step from its k-point to the true top, and the gap of 7.0 eV is HSE06's by our DFT code.", "As the Fermi level rises through the gap, the defect's charge goes from +3 to +2, then +1, then 0, then −1, then −2. (+3/+2) lies 0.97 eV above the valence-band top and 6.04 eV below the conduction-band bottom. (+2/+1) lies 1.24 eV above the valence-band top and 5.77 eV below the conduction-band bottom. (+1/0) lies 2.59 eV above the valence-band top and 4.42 eV below the conduction-band bottom. (0/−1) lies 3.27 eV above the valence-band top and 3.75 eV below the conduction-band bottom. (−1/−2) lies 3.95 eV above the valence-band top and 3.07 eV below the conduction-band bottom.", "Counting from the valence-band top, the study from r²SCAN's energies, in the same gap, has (+3/+2) at 0.85 eV; (+2/+1) at 1.22 eV; (+1/0) at 2.50 eV; (0/−1) at 3.17 eV; (−1/−2) at 4.03 eV.", "At a charge of −2, it has 2 P at 1.61 to 1.69 Å and 1 Mg at 2.22 Å, where O had 1 P at 1.49 Å and 1 Mg at 2.07 Å, and lies 0.7 Å off the site, and one P atom has moved 1.1 Å towards the defect's site. At a charge of −1, with one unpaired electron and 70% of the atoms' spin on one C, it has 2 P at 1.69 to 1.76 Å and 1 Mg at 2.26 Å, where O had 1 P at 1.49 Å and 1 Mg at 2.07 Å, and lies 0.7 Å off the site, and one P atom has moved 1.1 Å towards the defect's site. At a charge of 0, with two unpaired electrons and 79% of the atoms' spin on one C, it has 1 P at 1.69 Å and 1 Mg at 2.17 Å, where O had 1 P at 1.49 Å and 1 Mg at 2.07 Å. At a charge of +1, with one unpaired electron and 75% of the atoms' spin on one C, it has 1 O at 1.45 Å, 1 P at 1.74 Å and 1 Mg at 2.12 Å, where O had 1 P at 1.49 Å and 1 Mg at 2.07 Å, and lies 1.2 Å off the site. At a charge of +2, it has 1 O at 1.28 Å, where O had 1 P at 1.49 Å and 1 Mg at 2.07 Å (of which 1 Mg is now 2.48 Å away and 1 P is now 1.82 Å away), and lies 0.5 Å off the site, and one P atom has moved 1.2 Å off its site.", "At a charge of +4, HSE06 leaves a force of 0.8 eV/Å, net of any in the perfect cell, on an atom of a localised state that misses being stable by 0.36 eV, so that state might gain up to some tenths of an eV by relaxing.", "At a charge of +4 at least one starting structure didn't settle, or rearranged the whole cell, and is left out.", "In the study in r²SCAN, the last hole at a charge of +3 is bound hardly more deeply, if at all, than one that traps itself in the perfect crystal, which gains 0.82 eV with its self-interaction avoided. So it may belong or pass to the host, and that charge may not be stable. HSE06 often makes so wide a gap too narrow, by a few tenths of an eV or, in the widest, by over 2 eV, so levels may lie further from one edge or both than is given, and one just inside the true gap may be missed.", "The remaining notes are on the crystal's structure and ground state.", "The crystal lies 6 meV per atom above another structure of this formula, one from our own calculations in space group R3."], "on_the_method": {"known_error": "Only two deep acceptors' levels were checked, which were 0.06 and 0.13 eV deeper than measured."}}, "run_times": {"this_property": ["Our DFT code, r²SCAN single point (28 atoms, 48 k-points): 18 s on 4 vCPUs (AMD EPYC).", "Our DFT code, HSE06 single point with band energies (28 atoms, 18 k-points, bands at 1 k-point): 48 s on 16 vCPUs (AMD EPYC).", "Our DFT code, r²SCAN single point with band energies (28 atoms, 75 k-points, bands at 4 k-points): 18 s on 4 vCPUs (AMD EPYC).", "Our DFT code, r²SCAN DFPT Γ-point phonons, permittivity and Born charges with their ground state (28 atoms, 48 k-points, further k-points of its own for the field's response): 70 s on 16 vCPUs (AMD EPYC).", "pydefect, finite-size charge corrections, 33 runs: 2 to 3 s each on 4 vCPUs, summing to 68 s.", "Its runs, timed or not, include those on the perfect crystal, and the semilocal search for the defect's structures."]}}